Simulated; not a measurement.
{"reaction": "[Mn(C₂H₈N₂)(H₂O)₄]²⁺ ⇌ [Mn(C₂H₈N₂)(OH)(H₂O)₃]⁺ + H⁺", "what": "Loss of a proton from Mn(II) with 1 × ethylenediamine, at a net charge of +2", "ligand": {"name": "ethylenediamine", "as_a_neutral_molecule": "C₂H₈N₂", "SMILES_without_its_movable_protons,_and_with_its_donors_numbered": "[NH2:1]CC[NH2:2]"}, "about": "An equilibrium in water at 25 °C and infinite dilution, of the sort that decides what wet etches, cleans and polishes dissolve and keep in solution. A complex here has one central atom, and is given in its lowest form found, with whatever number of bound waters that has. Ions and ligands are crossed to fill series, so many of these species would really precipitate, polymerise or react further, or form too slowly to be seen, and none of that is considered.", "series": ["Loss of a proton from M(II) with 1 × ethylenediamine, at a net charge of +2", "Loss of a proton from Mn(II) with 1 × L, at a net charge of +2", "Loss of a proton from Mn(II) with n × ethylenediamine, at a net charge of +2", "Loss of a proton from Mn(II) with 1 × ethylenediamine, at a net charge of q"], "method": {"solvent": "There are two models of the water, both inside a continuum. The fuller one gives each solute 12 explicit outer waters, beyond any that are bound to its centre. The other has no outer waters. The continuum has no hydrogen bonds, and hydrates small or highly charged ions too weakly, so without outer waters a reaction that neutralises charge is often too favourable by many powers of ten.", "structures": "The learned potential OrbMol-v2, with a cheap continuum and corrections from DFT, searched the number of bound waters, the donors, the protons' places, the shape and the conformation. The lowest forms were then relaxed in B3LYP-D4 by PySCF, in C-PCM water with SMD's radii, with def2-SVP on H to F, def2-TZVP on heavier atoms (less the main groups' f functions), and diffuse functions on N, chalcogens and halogens. They were ranked by their free energy in ωB97M-V, the main method, less 8 kJ/mol for each bound water, which is our estimate of its gain from outer waters. The lowest was given outer waters, as were any close second and any likely form with one or two more bound waters, which may last only among outer ones. The lowest of those was then taken, by that method and the potential's vibrations, or by DFT's own where those were in doubt. It's used in every method. The model with no outer waters uses the form from which that cluster was begun, which needn't be its own lowest. Except under its clusters, a species is described below as it is with no outer waters.", "outer_waters": "The learned potential searched about 250 arrangements of the outer waters on that form, and B3LYP-D4 relaxed the whole of the likeliest cluster in which the solute keeps its protons and ligands. Its vibrations are from one-sided differences of DFT's forces, less the potential's estimate of their anharmonic error. A solute X has the chemical potential of X(H₂O)₁₂, less that of (H₂O)₁₂ at a twelfth of the liquid's concentration. One minimum so stands for the liquid's many arrangements. Bound waters may come off as it relaxes, which leaves more than 12 outer ones, and those further ones are subtracted at water's own chemical potential. The solute's conformation isn't searched again among the waters, so it may keep an inner hydrogen bond that they would really open. A free ligand, or an ion with only water's ligands, usually has the mean of two or three independent searches. Any CCSD(T) value with outer waters is ωB97M-V's, plus what CCSD(T) changes in the reaction without them, in which each proton is for this counted as H₃O⁺ less H₂O. There is none if a species has another form among the waters.", "free_energies": "All methods share the terms for nuclear motion: a rigid rotor with B3LYP-D4's unscaled harmonic vibrations, from differences of its forces, with Grimme's free-rotor entropy for modes under about 100 cm⁻¹. Small imaginary wavenumbers, which waters' nearly free turns often give, count as real. The terms include the spin's multiplicity and the symmetry number, which for a complex and its clusters is that of its donors on the nearest ideal polyhedron, halved if it's chiral and its ligand isn't. A linear complex has the whole molecule's, if that is larger. Other forms, conformers and orbital degeneracy aren't counted. Solutes are at 1 mol/L, and water is the pure liquid.", "energies": "Final energies are single points by PySCF, in the def2-TZVPD basis with density fitting, in SMD's continuum of water at 25 °C, with SMD18's radii for Br and I and at least 2 Å for each metal. Elements past Kr have def2's scalar-relativistic core potentials, and there is no other relativity, no spin–orbit coupling and no counterpoise correction. The second continuum is C-PCM, with 1.2 times the van der Waals radii (1.32 Å for H, and at least 2.4 Å for metals) and no surface tensions. The values in a vacuum are on the same structures. There most ions with two or more negative charges don't bind their last electrons, which only the basis holds in. Open shells are unrestricted. Several fillings of the centre's open shell were tried where its levels lie close.", "water": "With outer waters, a water molecule's chemical potential is the step from (H₂O)₁₂ to (H₂O)₁₃, by the means of about 16 searches of each. Without them, it's that of one molecule in the continuum, at 55.34 mol/L.", "protons": "With outer waters, the proton's chemical potential is calculated, as the step from (H₂O)₁₂ to H⁺(H₂O)₁₂. Without them it isn't calculated: its hydration free energy is −1112.5 kJ/mol, which Tissandier and colleagues derived from measurements (as given by Kelly, Cramer and Truhlar, J. Phys. Chem. B 111, 408).", "properties": "Charges, spins and Wiberg's bond orders are of ωB97M-V's orbitals in SMD, in intrinsic atomic orbitals that are built on the free atoms' Hartree–Fock orbitals. The frontier levels are that calculation's too, where the lowest empty one is often a diffuse state, and the dipole is about the centre of mass.", "tests": "Of 464 species that were searched again with twice the starts, 13 came out over 14 kJ/mol lower with outer waters, which is 2.5 powers of ten in a constant, and 13 as much higher. The largest fall was 25 kJ/mol. Of 925 searches of outer waters on ions that had several, 1 ended over 25 kJ/mol above their middle one, or the lower of two. Such a stray is left out, but wouldn't be noticed in a complex with a ligand, which nearly always has only one. In 189 reactions with no outer waters, ωB97M-V/def2-QZVPPD was 2.9 kJ/mol from the main method on average (4.2% of their free energies' mean size). In 189 reactions with no outer waters, ωB97M-V by Psi4 was 0.9 kJ/mol from the main method on average (1.3% of their free energies' mean size).", "runs": "The runs below include those on rival forms, whose warnings needn't apply to the forms that are used."}, "doubts": ["Some of these results are doubtful; see the notes after them."], "results": [{"model": "with 12 outer waters", "equation": "[Mn(C₂H₈N₂)(H₂O)₄]²⁺ ⇌ [Mn(C₂H₈N₂)(OH)(H₂O)₃]⁺ + H⁺", "known_error": "Against 183 pKa values of complexes and oxoacids that were measured, or follow from measured constants, ωB97M-V's values with 12 outer waters were 1.6 powers of ten off on average (26% of their mean size), with a mean error of −0.3. The other methods' average misses were: PBE0-D3(BJ) 2.2, r²SCAN-D4 2.6, CCSD(T) 2.1 (on 81). Between like-charged cases that differ only in the ion or the ligand, the 1548 changes were off by 55% of their measured mean size, and 90% of the 1221 of a power of ten or more had the right sign. Within one oxidation state, the 563 changes were off by 80% of their measured mean size, and 85% of the 362 of a power of ten or more had the right sign. The check of ωB97M-V, whose marks were 2 powers of ten, 50% and 85%, was missed. For the 27 with this case's charges, the mean error was −0.4, with a standard deviation of 1.6. For the 6 with this ion, the mean error was −0.4, with a standard deviation of 2.2. Too few have this ligand to give an error for those.", "scatter": "Independent searches of one solute's outer waters scatter by about 6 kJ/mol, which here is a standard deviation of about 1.4 in the value.", "pKa": {"ωB97M-V": 8.6, "PBE0-D3(BJ)": 6.9, "r²SCAN-D4": 5.9}, "agreement": "The 3 methods agree in sign, and span 2.7, or 31% of ωB97M-V's value. They share the structures and the model of the water, whose errors aren't in that spread."}, {"model": "with no outer waters", "equation": "[Mn(C₂H₈N₂)(H₂O)₄]²⁺ ⇌ [Mn(C₂H₈N₂)(OH)(H₂O)₂]⁺ + H₂O + H⁺", "known_error": "Against 184 pKa values of complexes and oxoacids that were measured, or follow from measured constants, ωB97M-V's values with no outer waters were 3.7 powers of ten off on average (61% of their mean size), with a mean error of −1.6. The other methods' average misses were: PBE0-D3(BJ) 3.7, r²SCAN-D4 3.6, LC-ωPBE-D3(BJ) 3.8, CCSD(T) 4.3 (on 98). Between like-charged cases that differ only in the ion or the ligand, the 1583 changes were off by 91% of their measured mean size, and 87% of the 1256 of a power of ten or more had the right sign. Within one oxidation state, the 564 changes were off by 118% of their measured mean size, and 85% of the 363 of a power of ten or more had the right sign. The check of ωB97M-V, whose marks were 2 powers of ten, 50% and 85%, was missed. For the 27 with this case's charges, the mean error was −3.1, with a standard deviation of 2.6. For the 6 with this ion, the mean error was −0.8, with a standard deviation of 2.0. Too few have this ligand to give an error for those.", "pKa": {"ωB97M-V": 10.1, "PBE0-D3(BJ)": 12.2, "r²SCAN-D4": 11.0, "LC-ωPBE-D3(BJ)": 12.1}, "agreement": "The 4 methods agree in sign, and span 2.1, or 21% of ωB97M-V's value. They share the structures and the model of the water, whose errors aren't in that spread.", "in_another_continuum": {"ωB97M-V in C-PCM": 10.2}}], "free_energy's_parts_kJ_per_mol": {"ωB97M-V energy in a vacuum": 797.6, "ωB97M-V SMD solvation": 453.0, "the protons' cited hydration": -1112.5, "B3LYP-D4 nuclear motion, with spin and symmetry": -80.3, "total with no outer waters": 57.8, "ωB97M-V change to the model with outer waters": -8.5, "total with 12 outer waters": 49.3}, "species": [{"species": "[Mn(C₂H₈N₂)(H₂O)₄]²⁺", "spin": "sextet", "spins_tried": ["sextet"], "ωB97M-V_⟨S²⟩": 8.752, "coordination_number": 6, "shape": "octahedral", "opposite_each_other": ["H₂O and H₂O", "H₂O and amine N of C₂H₈N₂", "H₂O and amine N of C₂H₈N₂"], "bonds_to_the_centre": [{"donor": "amine N of C₂H₈N₂", "B3LYP-D4_lengths_Å": [2.249, 2.252], "ωB97M-V_bond_orders": [0.19, 0.19]}, {"donor": "H₂O", "B3LYP-D4_lengths_Å": [2.233, 2.236, 2.247, 2.253], "ωB97M-V_bond_orders": [0.14, 0.14, 0.14, 0.14]}], "ωB97M-V_charges_e": {"Mn": 1.44, "C₂H₈N₂": 0.23, "H₂O, on average": 0.08}, "ωB97M-V_spin_on_the_centre": 4.81, "most_positive_proton": {"on": "O", "ωB97M-V_charge_e": 0.433, "B3LYP-D4_bond_length_Å": 0.971}, "ωB97M-V_levels_eV": {"highest filled": -8.89, "lowest empty": 0.456}, "ωB97M-V_dipole_D": 2.41, "ωB97M-V_SMD_solvation_energy_kJ_per_mol": -824.2, "B3LYP-D4_zero_point_energy_kJ_per_mol": 550.0, "symmetry_number": 2, "searched": {"relaxations by the learned potential": 352, "constitutions ranked by DFT": 30, "forms that DFT began to relax": 12}, "other_forms": [{"form": "[Mn(C₂H₈N₂)(H₂O)₃]²⁺", "spin": "sextet", "shape": "trigonal bipyramidal", "donors": {"amine N of C₂H₈N₂": 2, "H₂O": 3}, "free_energy_above_it_with_no_outer_waters_kJ_per_mol": {"ωB97M-V": 15.8, "PBE0-D3(BJ)": 11.5, "r²SCAN-D4": 15.2, "LC-ωPBE-D3(BJ)": 10.2}}], "B3LYP-D4_harmonic_wavenumbers_cm⁻¹": "14 45 48 65 72 83 95 100 103 106 141 145 163 204 226 234 273 287 293 294 316 321 333 335 396 452 469 474 478 485 509 594 866 877 960 1008 1008 1065 1094 1123 1270 1302 1335 1385 1418 1457 1464 1571 1574 1576 1577 1585 1587 3045 3049 3096 3108 3478 3479 3550 3551 3753 3754 3756 3758 3828 3830 3831 3834", "B3LYP-D4_atoms_Å": "Mn 0.000 0.000 0.000; N -1.203 0.284 1.883; C -1.602 1.707 1.951; C -0.439 2.596 1.529; N -0.002 2.243 0.160; H -0.630 0.044 2.696; H -2.027 -0.319 1.932; H -2.449 1.854 1.262; H -1.941 1.992 2.960; H 0.414 2.436 2.208; H -0.733 3.655 1.607; H 0.907 2.666 -0.043; H -0.653 2.636 -0.525; O 1.991 -0.071 1.051; O -0.146 -2.231 0.057; O -1.822 -0.008 -1.316; O 1.188 -0.232 -1.876; H 2.050 0.453 1.866; H 2.330 -0.950 1.288; H -0.378 -2.643 0.905; H 0.613 -2.736 -0.276; H -2.334 -0.833 -1.323; H -2.470 0.693 -1.140; H 0.766 0.031 -2.710; H 2.071 0.172 -1.894", "its_clusters_with_outer_waters": [{"hydrogen_bonds_given_to_the_outer_waters": 10, "hydrogen_bonds_taken_from_them": 4, "ωB97M-V_charge_on_them_e": 0.38, "B3LYP-D4_bonds_to_the_centre_Å": {"amine N of C₂H₈N₂": [2.262, 2.27], "H₂O": [2.224, 2.228, 2.242, 2.279]}, "ωB97M-V_chemical_potential_less_that_with_no_outer_waters_kJ_per_mol": -9.7}], "the_first_cluster's_B3LYP-D4_atoms_Å": "Mn 0.000 0.000 0.000; N -1.721 0.154 1.472; C -1.986 1.582 1.743; C -0.673 2.352 1.842; N 0.115 2.176 0.606; H -1.459 -0.327 2.337; H -2.566 -0.307 1.132; H -2.585 1.981 0.911; H -2.568 1.727 2.668; H -0.078 1.962 2.682; H -0.885 3.414 2.051; H 1.072 2.502 0.746; H -0.286 2.742 -0.148; O 1.513 -0.523 1.571; O -0.506 -2.129 -0.416; O -1.407 0.470 -1.731; O 1.676 0.128 -1.456; H 2.161 0.219 1.705; H 2.040 -1.342 1.413; H -0.329 -2.755 0.329; H -0.064 -2.502 -1.226; H -2.201 -0.104 -1.624; H -1.705 1.418 -1.718; H 1.383 0.140 -2.393; H 2.407 0.786 -1.339; O 0.720 -2.937 -2.694; H 1.643 -2.850 -2.374; H 0.560 -2.106 -3.194; O 2.644 -3.005 1.165; H 3.305 -3.348 1.784; H 1.791 -3.443 1.398; O -2.751 4.113 -4.073; H -2.037 4.596 -4.518; H -2.997 3.413 -4.699; O -0.079 -1.595 3.540; H 0.564 -1.104 2.975; H 0.346 -1.684 4.406; O 0.066 -3.662 1.768; H -0.076 -3.039 2.524; H -0.387 -4.488 1.995; O 5.429 -0.594 -1.330; H 4.705 -1.268 -1.341; H 5.992 -0.837 -0.579; O -3.135 -1.567 -1.106; H -3.457 -2.128 -1.827; H -2.269 -1.955 -0.840; O 3.170 -2.196 -1.418; H 2.635 -1.367 -1.400; H 3.036 -2.579 -0.521; O 3.874 1.582 -0.877; H 4.188 2.363 -1.357; H 4.535 0.859 -1.049; O 3.138 1.608 1.760; H 3.916 1.546 2.334; H 3.494 1.671 0.840; O -1.980 3.091 -1.638; H -2.268 3.468 -2.505; H -2.688 3.311 -1.013; O 0.240 -0.366 -3.719; H -0.495 -0.015 -3.158; H 0.129 0.024 -4.599"}, {"species": "[Mn(C₂H₈N₂)(OH)(H₂O)₂]⁺", "spin": "sextet", "spins_tried": ["sextet"], "ωB97M-V_⟨S²⟩": 8.753, "coordination_number": 5, "shape": "distorted trigonal bipyramidal", "opposite_each_other": ["H₂O and amine N of C₂H₈N₂"], "bonds_to_the_centre": [{"donor": "amine N of C₂H₈N₂", "B3LYP-D4_lengths_Å": [2.239, 2.268], "ωB97M-V_bond_orders": [0.2, 0.19]}, {"donor": "OH", "B3LYP-D4_lengths_Å": [1.99], "ωB97M-V_bond_orders": [0.36]}, {"donor": "H₂O", "B3LYP-D4_lengths_Å": [2.224, 2.284], "ωB97M-V_bond_orders": [0.14, 0.13]}], "ωB97M-V_charges_e": {"Mn": 1.41, "C₂H₈N₂": 0.23, "H₂O, on average": 0.08, "OH": -0.79}, "ωB97M-V_spin_on_the_centre": 4.78, "most_positive_proton": {"on": "O", "ωB97M-V_charge_e": 0.433, "B3LYP-D4_bond_length_Å": 0.971}, "ωB97M-V_levels_eV": {"highest filled": -8.623, "lowest empty": 0.614}, "ωB97M-V_dipole_D": 11.18, "ωB97M-V_SMD_solvation_energy_kJ_per_mol": -340.4, "B3LYP-D4_zero_point_energy_kJ_per_mol": 454.4, "symmetry_number": 0.5, "searched": {"relaxations by the learned potential": 176, "constitutions ranked by DFT": 14, "forms that DFT began to relax": 9}, "other_forms": [{"form": "[Mn(C₂H₈N₂)(OH)(H₂O)₄]⁺", "spin": "sextet", "shape": "octahedral", "donors": {"amine N of C₂H₈N₂": 1, "H₂O": 4, "OH": 1}, "free_energy_above_it_with_no_outer_waters_kJ_per_mol": {"ωB97M-V": 24.6, "PBE0-D3(BJ)": 26.9, "r²SCAN-D4": 19.1, "LC-ωPBE-D3(BJ)": 34.4}}, {"form": "[Mn(C₂H₈N₂)(OH)(H₂O)]⁺", "spin": "sextet", "shape": "tetrahedral", "donors": {"amine N of C₂H₈N₂": 2, "H₂O": 1, "OH": 1}, "free_energy_above_it_with_no_outer_waters_kJ_per_mol": {"ωB97M-V": 9.7, "PBE0-D3(BJ)": 4.3, "r²SCAN-D4": 8.0, "LC-ωPBE-D3(BJ)": 2.4}}], "B3LYP-D4_harmonic_wavenumbers_cm⁻¹": "26 46 62 86 90 100 105 127 132 141 209 219 270 282 286 313 332 392 443 450 458 488 505 524 590 867 879 960 1003 1007 1064 1095 1122 1269 1300 1334 1385 1418 1457 1464 1576 1579 1584 1586 3043 3049 3095 3108 3474 3478 3546 3550 3756 3756 3822 3832 3834", "B3LYP-D4_atoms_Å": "Mn 0.000 0.000 0.000; N 0.031 -1.731 -1.464; C -1.287 -1.788 -2.130; C -2.393 -1.551 -1.109; N -2.183 -0.254 -0.432; H 0.780 -1.672 -2.157; H 0.197 -2.598 -0.945; H -1.314 -0.997 -2.896; H -1.454 -2.752 -2.641; H -3.376 -1.603 -1.604; H -2.363 -2.341 -0.342; H -2.766 -0.189 0.406; H -2.486 0.512 -1.042; O 1.243 1.154 -1.439; O 0.875 -0.586 1.689; O -0.394 2.088 0.837; H 1.161 0.960 -2.387; H -1.039 2.635 0.360; H 1.195 -1.498 1.707; H 1.224 2.122 -1.368; H -0.685 2.106 1.763", "forms_compared_with_outer_waters": {"about": "Each is from its own search, and as DFT left it. Their free energies are by ωB97M-V and the learned potential's vibrations, and are unsure by about 10 kJ/mol. ", "forms": [{"form": "[Mn(C₂H₈N₂)(OH)(H₂O)₃]⁺", "spin": "sextet", "shape": "octahedral", "donors": {"amine N of C₂H₈N₂": 2, "H₂O": 3, "OH": 1}, "free_energy_kJ_per_mol": 0}, {"form": "[Mn(C₂H₈N₂)(OH)(H₂O)₄]⁺", "spin": "sextet", "shape": "octahedral", "donors": {"amine N of C₂H₈N₂": 1, "H₂O": 4, "OH": 1}, "free_energy_kJ_per_mol": 21}]}, "its_clusters_with_outer_waters": [{"its_form_in_this_cluster": {"form": "[Mn(C₂H₈N₂)(OH)(H₂O)₃]⁺", "spin": "sextet", "shape": "octahedral", "donors": {"amine N of C₂H₈N₂": 2, "H₂O": 3, "OH": 1}}, "hydrogen_bonds_given_to_the_outer_waters": 9, "hydrogen_bonds_taken_from_them": 2, "ωB97M-V_charge_on_them_e": 0.15, "B3LYP-D4_bonds_to_the_centre_Å": {"amine N of C₂H₈N₂": [2.287, 2.292], "OH": [2.121], "H₂O": [2.235, 2.248, 2.34]}, "ωB97M-V_chemical_potential_less_that_with_no_outer_waters_kJ_per_mol": -34.3}], "the_first_cluster's_B3LYP-D4_atoms_Å": "Mn 0.000 0.000 0.000; N 0.183 -1.992 -1.118; C -1.170 -2.554 -1.289; C -2.002 -2.327 -0.030; N -2.089 -0.887 0.278; H 0.660 -1.927 -2.018; H 0.749 -2.614 -0.533; H -1.648 -2.044 -2.140; H -1.147 -3.632 -1.523; H -2.996 -2.785 -0.163; H -1.521 -2.829 0.824; H -2.481 -0.755 1.215; H -2.738 -0.432 -0.368; O 1.925 0.774 -0.865; O 0.801 -0.782 1.801; O -0.384 2.026 0.861; H 2.567 0.048 -1.063; H -1.272 2.396 0.647; H 1.016 -1.723 1.667; H 2.397 1.385 -0.248; H -0.317 2.108 1.842; O -3.508 1.310 -1.577; H -3.444 1.934 -0.812; H -4.031 1.772 -2.249; O 3.625 -1.309 -1.353; H 4.439 -1.056 -1.813; H 3.912 -1.582 -0.448; O -3.275 2.230 3.135; H -2.341 2.376 3.403; H -3.365 1.248 3.169; O -0.567 -0.466 3.918; H -0.001 -0.659 3.071; H -0.170 -0.967 4.645; O -0.851 0.898 -1.986; H -1.820 1.096 -1.930; H -0.429 1.735 -2.230; O 3.075 0.112 2.530; H 3.102 0.148 3.497; H 2.129 -0.224 2.275; O -0.495 2.199 3.604; H -0.442 1.245 3.874; H 0.129 2.681 4.166; O -2.989 2.923 0.552; H -3.196 2.690 1.500; H -3.153 3.874 0.469; O 1.803 -3.474 1.149; H 2.704 -3.084 1.226; H 1.768 -4.169 1.823; O -3.166 -0.533 3.178; H -3.719 -1.079 3.755; H -2.244 -0.609 3.537; O 4.153 -2.013 1.244; H 3.888 -1.231 1.798; H 5.024 -2.294 1.562; O 3.146 2.354 1.023; H 3.203 1.597 1.662; H 4.064 2.593 0.827"}], "notes_on_the_results": {"doubts": ["[Mn(C₂H₈N₂)(H₂O)₄]²⁺: In a cluster with outer waters: It has an imaginary wavenumber of 112i cm⁻¹, which was counted as real, so it may not be a minimum."]}, "run_times": ["a search by a learned potential (OrbMol-v2, with a cheap continuum), with single points by B3LYP-D4 in C-PCM water in PySCF, 2 runs (3 to 31 atoms): 18 to 360 s each on 8 vCPUs (AMD EPYC, Intel Xeon).", "relaxation of the likeliest forms by B3LYP-D4 in C-PCM water, in PySCF, 3 runs (27 to 28 atoms): 718 to 1,113 s each on 16 vCPUs (AMD EPYC, Intel Xeon).", "a search by a learned potential (OrbMol-v2, with a cheap continuum), with single points and forces by B3LYP-D4 in C-PCM water in PySCF, 2 runs (27 to 31 atoms): 580 to 593 s each on 8 vCPUs (AMD EPYC, Intel Xeon).", "relaxation of the likeliest forms by B3LYP-D4 in C-PCM water, in PySCF (3 atoms): 17 s on 4 vCPUs (AMD EPYC).", "vibrations by B3LYP-D4 in C-PCM water, in PySCF (3 atoms): 5 s on 4 vCPUs (AMD EPYC).", "def2-TZVPD single points in PySCF, in four functionals in SMD water, and in ωB97M-V also in C-PCM and a vacuum, 11 runs (3 to 28 atoms): 11 to 1,875 s each on 4 vCPUs (AMD EPYC, Intel Xeon).", "vibrations by B3LYP-D4 in C-PCM water, in PySCF, 5 runs (18 to 27 atoms): 369 to 902 s each on 16 vCPUs (AMD EPYC, Intel Xeon).", "a search of outer waters by a learned potential (OrbMol-v2, with a cheap continuum), 3 runs (57 to 63 atoms): 739 to 1,274 s each on 32 vCPUs (AMD EPYC, Intel Xeon).", "relaxation with outer waters by B3LYP-D4 in C-PCM water, in PySCF, 2 runs (61 to 63 atoms): 1,113 to 1,152 s each on 32 vCPUs (AMD EPYC).", "vibrations with outer waters by B3LYP-D4 in C-PCM water, in PySCF, 7 runs (57 to 61 atoms): 1,797 to 3,001 s each on 32 vCPUs (AMD EPYC, Intel Xeon).", "def2-TZVPD single points in PySCF, in three functionals in SMD water, 2 runs (61 to 63 atoms): 863 to 1,236 s each on 32 vCPUs (AMD EPYC, Intel Xeon).", "relaxation with outer waters by B3LYP-D4 in C-PCM water, in PySCF (57 atoms): 995 s on 16 vCPUs (AMD EPYC).", "def2-TZVPD single points in PySCF, in three functionals in SMD water (57 atoms): 1,691 s on 16 vCPUs (AMD EPYC)."]}